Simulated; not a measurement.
{"formula": "Sm", "space_group": "R-3m", "property": "relaxed structure and ground state", "method": {"name": "AM05", "program": "VASP 6.6.1", "in_general": "The crystal is relaxed with density functional theory in VASP, a plane-wave PAW code, using AM05, a GGA functional, with spin. DFT starts from a learned potential's guess (PET-MAD or PET-OMat) where that lies near the starting structure, and from the starting structure too where the guess goes far. A few collinear magnetic orders are tried wherever a moment survives, and the relaxation keeps the starting symmetry unless such an order lowers it. All this is at 0 K, for perfectly ordered crystals, without zero-point energy, spin–orbit coupling, a Hubbard U or long-range dispersion forces. VASP gives the energies, forces and stresses, and our own optimiser moves the atoms and the cell, with the stress corrected for the finite cutoff.", "caveats": ["Holding 4f in the core can leave false steps in formation energy against La and Lu, which keep it in the valence. We haven't measured them in AM05. A frozen 4f shell overstates the lanthanides' contraction. In our r²SCAN tests against measured cells, insulators' volumes were typically 2% too large with Pr or Nd and 1 to 2% too small with Dy to Tm, against 0.5% too large with Y, La or Lu.", "Our PAW files hold the 4f electrons of Sm in the core, as those of a trivalent ion, so its 4f moments and levels are left out unless a method treats that shell by name."]}, "notes": ["Sm is calculated as trivalent, with its 4f electrons held in the core, so their moment and levels are left out.", "Holding 4f in the core can leave false steps in formation energy against La and Lu, which keep it in the valence. We haven't measured them in AM05. A frozen 4f shell overstates the lanthanides' contraction. In our r²SCAN tests against measured cells, insulators' volumes were typically 2% too large with Pr or Nd and 1 to 2% too small with Dy to Tm, against 0.5% too large with Y, La or Lu."], "values": {"volume_Å3_per_atom": 32.26, "density_g_per_cm3": 7.74, "formation_energy_eV_per_atom": 0.0, "band_gap_eV": 0.0, "magnetic_order_without_4f_moments": "none"}, "structure": {"cell": {"a": 3.595, "c": 25.94}, "sites": [["Sm", "3a", 0, 0, 0], ["Sm", "6c", 0, 0, 0.2226]], "relaxed_in": "AM05", "starting_structure": "a measured one from the Crystallography Open Database", "before_relaxation": {"space_group": "R-3m", "cell": {"a": 3.621, "c": 26.249}, "sites": [["Sm", "3a", 0, 0, 0], ["Sm", "6c", 0, 0, 0.2222]]}}, "measured": ["Measured at an unlisted temperature: a = 3.621 Å and c = 26.249 Å (Daane et al., Acta Crystallographica, 1954; COD 9014498). The relaxed volume is 2.6% smaller. In the measured cell, the relaxed fractional coordinates put every atom within 0.01 Å of its measured place."], "notes_on_the_results": {"notes": ["Relaxed Sm: space group R-3m, 3 atoms in the primitive cell, 32.26 Å³ per atom, 7.74 g/cm³", "Neighbours: Sm1 has 12 Sm (6 at 3.54 and 6 at 3.60 Å) [cuboctahedron]. Sm2 has 12 Sm (3 at 3.54, 3 at 3.57 and 6 at 3.60 Å) [anticuboctahedron].", "Formation energy: 0.000 eV per atom, from rhombohedral Sm (space group R-3m).", "Magnetism: no moments. No lower state came from starting with parallel or opposed spins. Sm's 4f moment is left out, since its 4f electrons are held in the core.", "Band gap (AM05): none, so it is a metal. The density of states at the Fermi level, averaged over about 0.1 eV, is 1.19 per eV per atom."]}, "run_times": {"this_calculation": ["VASP, AM05 single point, 7 runs (light settings): from 12 s (3 atoms, 338 k-points) to 69 s (6 atoms, 196 k-points, spin-polarised) on 16 vCPUs, summing to 3.2 min.", "The learned potential PET-OMat, finite-difference Hessian to precondition DFT's relaxation, 2 runs (3 atoms): 9 to 12 s each on 4 vCPUs (Intel Xeon).", "VASP, AM05 relaxation, 2 runs (3 atoms, 4 steps): 58 s (242 k-points) and 73 s (1,250 k-points) on 16 vCPUs.", "VASP, AM05 single point with band energies (3 atoms, 578 k-points, bands at 144 k-points): 37 s on 16 vCPUs (AMD EPYC).", "Together these used 97 vCPU-minutes."]}}